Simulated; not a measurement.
{"formula": "Y2Rh3CuGe4", "space_group": "P-4m2", "property": "electric field gradients and quadrupole couplings", "method": {"name": "r²SCAN", "program": "dft", "known_error": "In our tests on 74 crystals, 83 quadrupole couplings of various elements lay typically 10% from the measured ones, and within 25% four times in five, though small ones can be far off."}, "notes": ["The gradients are for atoms at rest. Vzz is the tensor's principal value of largest size. A coupling is the size of eQVzz/h, for the isotope's tabulated quadrupole moment Q (Stone, IAEA, INDC(NDS)-0833, 2021). A site's number counts its element's sites in the structure's order."], "caution": "Some of these results are doubtful; see the notes after them.", "structure": {"cell": {"a": 4.179, "c": 10.013}, "sites": [["Y", "2g", 0, 0.5, 0.2531], ["Rh", "1a", 0, 0, 0], ["Rh", "2g", 0, 0.5, 0.6278], ["Cu", "1b", 0.5, 0.5, 0], ["Ge", "1c", 0.5, 0.5, 0.5], ["Ge", "1d", 0, 0, 0.5], ["Ge", "2g", 0, 0.5, 0.8681]], "relaxed_in": "r²SCAN", "starting_structure": "a calculated one from the Alexandria database"}, "values": {"sites": {"Y": {"Vzz_1e21_V_per_m2": 3.34, "asymmetry": 0.41}, "Rh1": {"Vzz_1e21_V_per_m2": -2.38, "asymmetry": 0.0}, "Rh2": {"Vzz_1e21_V_per_m2": 1.02, "asymmetry": 0.68}, "Cu": {"Vzz_1e21_V_per_m2": 2.11, "asymmetry": 0.0, "Vzz_axis": "along c", "isotope": "63Cu", "quadrupole_coupling_size_MHz": 11.2, "highest_NQR_line_MHz": 5.61}, "Ge1": {"Vzz_1e21_V_per_m2": -5.46, "asymmetry": 0.0, "isotope": "73Ge", "quadrupole_coupling_size_MHz": 25.9, "highest_NQR_line_MHz": 4.32}, "Ge2": {"Vzz_1e21_V_per_m2": -6.1, "asymmetry": 0.0, "isotope": "73Ge", "quadrupole_coupling_size_MHz": 28.9, "highest_NQR_line_MHz": 4.82}, "Ge3": {"Vzz_1e21_V_per_m2": 3.79, "asymmetry": 0.11, "isotope": "73Ge", "quadrupole_coupling_size_MHz": 17.9, "highest_NQR_line_MHz": 2.99}}}, "ground_state": {"method": "r²SCAN", "program": "dft", "energy_above_hull_meV_per_atom": 82, "magnetic_order": "none"}, "notes_on_the_results": {"notes": ["By Löwdin's projections, Cu's d orbitals hold 9.70 electrons, and dxy + dx²−y² − (dxz + dyz)/2 − dz² is 0.00, with z along the axis of Vzz. These counts move charge from anions to cations, so they compare only between sites with like neighbours, and to about 0.03 electron. A positive imbalance makes Vzz more positive, but uneven p orbitals, which aren't counted, often outweigh it.", "At Y, Rh1, Rh2, Ge1, Ge2 and Ge3, a coarser mesh of k-points may change the gradient by up to a quarter, or by 0.04 × 10²¹ V/m² where it is small."]}, "run_times": {"this_property": ["r²SCAN single point with electric field gradients, 2 runs (10 atoms): 22 s (2,250 k-points) and 47 s (1,152 k-points) on 16 vCPUs.", "r²SCAN single point (10 atoms, 486 k-points): 33 s on 4 vCPUs (AMD EPYC).", "Together these used 21 vCPU-minutes."]}}